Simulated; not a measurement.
{"formula": "Nb5AlSb2", "space_group": "I4/mcm", "property": "relaxed structure and formation energy", "method": {"name": "r²SCAN", "program": "dft", "known_error": "On compounds other than oxides and halides in our tests, it missed measured formation enthalpies by 0.06 eV per atom and volumes by 1.6% on average. Its competing phases and elements may have used any of our builds. Put on one zero, their energies agreed within 0.13 meV per atom in nine of ten, but about one magnetic run in fifty ended in another state."}, "notes": ["A learned potential took the relaxation's first steps, and DFT finished it. No distortion of lower symmetry was looked for, except any that an order of spins or orbitals brings, so the crystal may be unstable against one.", "The values with spin–orbit coupling rest on a further run, with no atom moved. All the others leave it out.", "The hull is built from a list of measured and predicted phases of these elements, in the same method. Most of those were relaxed by a learned potential and then loosely by DFT, which in a few left the potential's cell as it was.", "In our tests the cohesive energies of 22 transition metals missed by 0.4 eV per atom on average, and a compound carries its elements' errors in proportion.", "The states at the Fermi level are averaged over about 0.1 eV.", "A label such as Nb1 counts that element's sites, in the structure's order.", "The formation energy is relative to bcc Nb, fcc Al and rhombohedral Sb.", "Our list of phases has no other structure of this formula, so none was compared."], "structure": {"cell": {"a": 10.597, "c": 5.237}, "sites": [["Nb", "4b", 0, 0.5, 0.25], ["Nb", "16k", 0.0726, 0.2203, 0], ["Al", "4a", 0, 0, 0.25], ["Sb", "8h", 0.1683, 0.6683, 0]], "relaxed_in": "r²SCAN", "before_relaxation": {"source": "a guess, made by putting other elements into another crystal's structure, and relaxing or resizing it with learned potentials", "space_group": "I4/mcm", "cell": {"a": 10.581, "c": 5.238}, "sites": [["Nb", "4b", 0, 0.5, 0.25], ["Nb", "16k", 0.0725, 0.2195, 0], ["Al", "4a", 0, 0, 0.25], ["Sb", "8h", 0.1678, 0.6678, 0]]}}, "values": {"formation_energy_eV_per_atom": -0.377, "energy_above_hull_meV_per_atom": 15, "cohesive_energy_eV_per_atom": 5.48, "band_gap_eV": 0.0, "states_at_fermi_level_per_eV_per_atom": 0.45, "unenhanced_sommerfeld_coefficient_mJ_per_K2_per_mol_of_atoms": 1.06, "density_g_per_cm3": 8.3, "volume_Å3_per_atom": 18.38, "magnetic_order": "none", "formation_energy_with_spin_orbit_eV_per_atom": -0.377, "band_gap_with_spin_orbit_eV": 0.0, "states_at_fermi_level_with_spin_orbit_per_eV_per_atom": 0.46, "dimensions_of_bonding": 3, "is_polar": false, "nearest_neighbours_Å": {"Al–Al": 2.62, "Nb–Nb": 2.62, "Nb–Al": 2.78, "Nb–Sb": 2.8}, "neighbours": {"Nb1": "10 Nb (2 at 2.62 and 8 at 3.33 Å) and 4 Sb at 2.84 Å", "Nb2": "2 Al at 2.78 Å, 4 Sb (1 at 2.80, 1 at 2.81 and 2 at 3.05 Å) and 9 Nb at 3.04 to 3.48 Å", "Al": "2 Al at 2.62 Å and 8 Nb at 2.78 Å", "Sb": "10 Nb at 2.80 to 3.05 Å"}, "shortest_distances_of_other_pairs_Å": {"Sb–Sb": 3.59}, "lowest_mixture_of_other_formulas": [{"formula": "Nb4AlSb2", "space_group": "I4/mcm", "share_of_atoms": 0.5, "formation_energy_eV_per_atom": -0.403, "structure_is_by_analogy": true}, {"formula": "Nb3Sb", "space_group": "Pm-3n", "share_of_atoms": 0.429, "formation_energy_eV_per_atom": -0.364, "structure_is_from": "the Materials Project"}, {"formula": "NbAl3", "space_group": "I4/mmm", "share_of_atoms": 0.071, "formation_energy_eV_per_atom": -0.481, "structure_is_from": "the Materials Project"}], "energy_above_that_mixture_meV_per_atom": 15}, "notes_on_the_results": {"notes": ["The relaxed crystal is itself among the listed phases, one built by analogy with a form of Ti₅AlSb₂.", "No lower state came from starting with parallel spins."]}, "run_times": {"relaxation_and_ground_state": ["The learned potential PET-MAD, first guess at the structure, which DFT may not use (16 atoms): 13 s on 4 vCPUs (AMD EPYC).", "r²SCAN single point, 3 runs (16 atoms): from 14 s (160 k-points, light settings) to 25 s (320 k-points) on 4 vCPUs (AMD EPYC), summing to 57 s.", "r²SCAN single point, 2 runs (16 atoms, 160 k-points, spin-polarised, light settings): 8 to 11 s each on 16 vCPUs (AMD EPYC).", "r²SCAN relaxation (16 atoms, 160 k-points, 5 steps): 11 s on 16 vCPUs (AMD EPYC).", "r²SCAN single point with band energies (16 atoms, 160 k-points, bands at 129 k-points): 18 s on 16 vCPUs (AMD EPYC).", "r²SCAN single point with density of states (16 atoms, 81 k-points, 648-point k-mesh for the density of states): 13 s on 16 vCPUs (AMD EPYC).", "r²SCAN+SOC single point with density of states (16 atoms, 81 k-points, 648-point k-mesh for the density of states): 36 s on 16 vCPUs (AMD EPYC).", "Together these used 31 vCPU-minutes."]}}